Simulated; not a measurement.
{"formula": "Gd2Au", "space_group": "Pnma", "property": "Bader charges", "method": {"name": "r²SCAN, with Bader's analysis of the density", "program": "our DFT code", "known_error": "In our tests on over 100 crystals, our DFT code's and VASP's mean charges of an element differed by 0.01 e in the median, and by about 0.3 e at most, in perchlorates, where our DFT code's match a calculation with all the electrons."}, "notes": ["A Bader charge is not an oxidation state: in a salt it's usually smaller, and in an alloy it also counts how the atoms share the space.", "Our own script averages the atoms' charges, and gives any maximum of the density on a bond between two like atoms of a non-metal or metalloid to those atoms.", "Electrons between the atoms, as in an electride, count as an atom's unless the density has a maximum there.", "The values leave out spin–orbit coupling.", "The remaining notes are on the crystal's structure and ground state.", "r²SCAN can choose the wrong magnetic order in a metal."], "caution": "The crystal's structure or ground state is in some doubt; see the notes after the results.", "structure": {"cell": {"a": 7.187, "b": 4.973, "c": 9.087}, "sites": [["Gd", "4c", 0.0127, 0.25, 0.1744], ["Gd", "4c", 0.1464, 0.25, 0.5828], ["Au", "4c", 0.2385, 0.25, 0.9002]], "relaxed_in": "r²SCAN", "starting_structure": "a calculated one from the Open Quantum Materials Database"}, "values": {"mean_charges_e": {"Gd": 1.24, "Au": -2.49}, "mean_basin_volumes_Å3": {"Gd": 21.6, "Au": 37.9}}, "ground_state": {"method": "r²SCAN", "program": "our DFT code", "energy_above_hull_meV_per_atom": 0, "magnetic_order": "antiferromagnetic"}, "notes_on_the_results": {"notes": ["The remaining notes are on the crystal's structure and ground state.", "In its magnetic order, a distortion strains the crystal by up to 0.3% and shifts atoms by up to 0.05 Å, which is averaged out in the structure that is given."]}, "run_times": {"this_property": ["Our DFT code, r²SCAN single point with Bader charges (24 atoms, 144 k-points, spin-polarised): 5.7 min on 16 vCPUs (AMD EPYC)."]}}